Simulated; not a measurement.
{"step": "Mo(Cp)* → Mo* + (Cp)*", "abbreviations": {"Cp": "cyclopentadienyl, C5H5"}, "face": "Mo(111)", "about": "Part of a network of reactions for the thermal atomic layer deposition of Mo on itself. The slab was cut from the crystal at rev-vdW-DF2's lattice (a = 3.149 Å), and is 9.7 Å thick, with its lowest 50% of atoms held. In rev-vdW-DF2 its surface energy is 8% above that of the lowest face that was tried, (110). In rev-vdW-DF2's tests of this slab with Cl, CO and an adatom, a finer k-mesh than the energies' moved an energy of adsorption by up to 0.03 eV (1.5%), a wider cell (where the site was the same) by 0.010 eV (0.6%), and more held layers by 0.06 eV (3.7%), where the percentages are of those energies' mean size.", "method": "Plane-wave PAW DFT in our DFT code. rev-vdW-DF2 made the structures and vibrations, from starts that learned potentials proposed, and r²SCAN+rVV10, optB88-vdW and RPBE are single points on those structures. optB88-vdW is close kin to rev-vdW-DF2, so their agreement shows little, and RPBE has no dispersion, so it binds large fragments too weakly. A star marks what is adsorbed. Each fragment is alone in its cell on a clean face, where a film that grows is crowded and rough. Energies are electronic, with no zero-point energy unless they say so. The slab is Mo84, with its lowest 42 atoms held, in a cell of 1.20 nm² by 27.5 Å, with a dipole correction. Its k-mesh is 2×2 shifted for structures and 3×3 shifted for energies, which are extrapolated from a Gaussian smearing of 0.2 eV. Each energy had a search for lower electronic states. rev-vdW-DF2's also tested for a magnet, and the other methods have spin only where it found one. Wavenumbers are with the slab held still, so by the reduced mass the stretch of a bond to one of its atoms is too low, by up to about half where that atom is much the lighter. Reactants and products are each at their lowest found, and apart, from runs that aren't among those timed here. Atoms count as bonded within 1.22 times the sum of their covalent radii plus 0.1 Å, and hollows of different stacking aren't told apart.", "search": "The learned potential PET-MAD began 32 scans, and refined the lowest. Another learned potential climbed from 32 copies of the lowest tops. DFT tried 2 of the lowest paths, and a lower one may exist. Moves between sites and conformers are taken to be faster than the step. One calculator jumped between all these structures, which is the likely cause of any warning on its trajectory's energy.", "known_errors": ["Against 15 barriers of small molecules on Ru, Rh, Ir and NiAl, derived from measurements (three are those of functionals that match molecular beams, one of them RPBE), the mean absolute error was 0.41 eV (46% of the mean size) in rev-vdW-DF2, 0.50 (55%) in r²SCAN+rVV10, 0.35 (39%) in optB88-vdW and 0.16 (18%) in RPBE. On average rev-vdW-DF2 put the 7 from the gas 0.56 eV (77%) too low, the 5 splittings on the surface 0.29 eV (31%) too low and the 3 recombinations 0.28 eV (22%) too high. In rev-vdW-DF2, 29 differences between them of over 0.2 eV (0.87 on average) were 58% off, and 86% had the right sign. So rev-vdW-DF2 missed our pass mark (0.2 eV and 25%, with differences under 50% off and 85% right in sign). RPBE met it. Trends between faces are barely tested. No measured case had a halogen, a precursor or a large ligand, or was on Mo or a silicide.", "In all 26 whole reactions that were checked against tabulated enthalpies (of metal halides, carbonyls and RuO₄), all four methods put the way from the gaseous precursor to the film too far uphill, by a mean 1.6 to 1.9 eV a molecule (47% to 57% of the mean size). Their spread doesn't show this error, and how it's shared among the steps is unknown.", "A random 162 steps were searched again on PET-MAD alone, about three times as hard and from another seed. In rev-vdW-DF2 its top was over 0.1 eV lower (about 14% of a typical barrier) in 24, and that much higher in 11. Only 10 of the lower ones were converged saddles that lead to the products, and those were at most 0.5 eV lower.", "As a test of the program alone, VASP made r²SCAN+rVV10 single points on the same structures for 1099 steps of smaller fragments without spin. Its barriers differed from our DFT code's by a mean 0.004 eV (0.6% of their mean size), and by at most 0.03."], "outcome": "The top is a saddle that was converged on DFT's forces, with a negative curvature along its mode. DFT relaxations from its two sides gave the structures before and after it. Those could stop at 0.05 eV/Å, so either may be a shelf and no true minimum. It's the highest point of a path of several stages, not all of which DFT followed.", "top_above_the_reactants_eV": {"rev-vdW-DF2": 1.16, "r²SCAN+rVV10": 1.23, "optB88-vdW": 1.19, "RPBE": 1.56, "range": "0.40 eV, 31% of their mean size (0.07 eV without RPBE)"}, "reaction_energy_eV": {"rev-vdW-DF2": 0.5, "r²SCAN+rVV10": 0.59, "optB88-vdW": 0.47, "RPBE": 0.7, "range": "0.23 eV, 41% of their mean size (0.12 eV without RPBE)", "signs": "agree"}, "rates": {"about": "By transition-state theory, at kT/h over the highest in free energy of the top and the two sides, with no tunnelling, diffusion or count of equivalent paths. Where two fragments meet, a constant is per site, and is to be multiplied by both coverages. The adsorbate's atoms vibrate harmonically on a rigid slab, with imaginary modes and those under 50 cm⁻¹ raised to that, which understates the entropy of what is loosely bound.", "°C": [200, 300, 400], "forward": {"rev-vdW-DF2_zero_point_change_to_the_top_eV": -0.12, "rev-vdW-DF2_prefactor_over_the_top_at_300_°C_per_s": "1.3e+12", "log10_rate_constant_per_s": {"rev-vdW-DF2": [1.1, 3.0, 4.4], "r²SCAN+rVV10": [0.3, 2.4, 3.9], "optB88-vdW": [0.7, 2.7, 4.2], "RPBE": [-3.2, -0.5, 1.4], "range": [4.3, 3.5, 3.0], "range_without_RPBE": [0.8, 0.6, 0.5]}}, "backward": {"rev-vdW-DF2_zero_point_change_to_the_top_eV": -0.11, "rev-vdW-DF2_prefactor_over_the_top_at_300_°C_per_s": "1.8e+12", "log10_rate_constant_per_s": {"rev-vdW-DF2": [6.4, 7.4, 8.2], "r²SCAN+rVV10": [6.6, 7.6, 8.4], "optB88-vdW": [5.7, 6.8, 7.7], "RPBE": [4.3, 5.7, 6.7], "range": [2.3, 1.9, 1.7], "range_without_RPBE": [0.9, 0.8, 0.7]}}}, "in_rev-vdW-DF2": {"apart": {"Mo(Cp)*": "Mo to 7 Mo", "Mo*": "Mo to 7 Mo", "(Cp)*": "C to 1 Mo (×5)"}, "along_the_path": {"before": {"eV_against_the_top_on_the_structures_mesh": -0.51, "parting_Mo1–C8_Å": 2.5, "bonded": "Mo to 7 Mo; C to 1 Mo (×5)"}, "top": {"eV_against_the_top_on_the_structures_mesh": 0.0, "parting_Mo1–C8_Å": 3.16, "bonded": "Mo to 7 Mo; C to 2 Mo (×2); C to 1 Mo (×3)"}, "after": {"eV_against_the_top_on_the_structures_mesh": -0.28, "parting_Mo1–C8_Å": 3.58, "bonded": "Mo to 7 Mo; C to 2 Mo (×2); H to 1 Mo; C to 1 Mo (×3)"}}, "at_the_top": {"bonds_to_the_slab_Å": {"Mo1–Mo(s)": [2.4, 2.65, 2.67, 2.71, 3.02, 3.03, 3.04], "C2–Mo(s)": [2.47, 2.59], "C4–Mo(s)": [2.49, 2.57], "C6–Mo(s)": [2.35], "C8–Mo(s)": [2.32], "C10–Mo(s)": [2.36]}, "own_bonds_Å": {"C2–C4": 1.46, "C4–C6": 1.46, "C6–C8": 1.43, "C2–C10": 1.46, "C8–C10": 1.42}, "bader_charge_e": -0.86, "bader_charges_e": {"Mo1": -0.11, "C2": -0.23, "C4": -0.22, "C6": -0.14, "C8": -0.15, "C10": -0.14}, "work_function_eV": {"clean": 4.27, "with_it": 3.85}, "d_band_centre_of_the_bonded_atoms_when_clean_eV": -0.18, "largest_move_of_a_slab_atom_Å": 0.26, "wavenumbers_cm-1": "109i 54 114 125 136 199 207 266 315 527 540 682 727 728 763 793 847 858 881 971 1007 1013 1039 1151 1220 1283 1354 1359 2663 2740 3062 3132 3139", "structure_Å": "Mo1 0.00 0.00 0.85; C2 -2.49 -4.05 1.62; H3 -2.64 -5.12 1.91; C4 -3.59 -3.08 1.66; H5 -4.64 -3.36 1.90; C6 -3.05 -1.83 2.19; H7 -3.65 -0.96 2.42; C8 -1.69 -2.05 2.57; H9 -1.07 -1.36 3.15; C10 -1.31 -3.35 2.13; H11 -0.35 -3.84 2.32; Mo(s) -0.01 -0.03 -1.55; Mo(s) -2.56 0.50 -0.68; Mo(s) 0.86 -2.47 -0.68; Mo(s) 1.74 1.98 -0.67; Mo(s) -0.79 2.41 0.08; Mo(s) 2.51 -0.45 0.07; Mo(s) -1.73 -1.99 0.25; Mo(s) -3.35 -3.90 -0.68"}}, "run_times": ["a search for a fragment's poses with the learned potential PET-MAD (95 atoms): 433 s on 16 vCPUs (Intel Xeon).", "a search for a step's saddles with the learned potential PET-MAD (95 atoms): 1,267 s on 16 vCPUs (Intel Xeon).", "rev-vdW-DF2 search for a saddle and its ends in our DFT code, with the learned potential PET-MAD choosing the steps, 2 runs (95 atoms): 1,123 to 2,066 s each on 16 vCPUs (AMD EPYC, Intel Xeon).", "rev-vdW-DF2 relaxation of a slab in our DFT code (84 atoms): 71 s on 16 vCPUs (Intel Xeon).", "rev-vdW-DF2 single point on a slab in our DFT code, with a search for lower electronic states, 3 runs (84 to 95 atoms): 73 to 595 s each on 16 vCPUs (AMD EPYC, Intel Xeon).", "r²SCAN+rVV10 single point on a slab in our DFT code, with a search for lower electronic states, 2 runs (84 to 95 atoms): 220 to 407 s each on 16 vCPUs (AMD EPYC).", "optB88-vdW single point on a slab in our DFT code, with a search for lower electronic states, 2 runs (84 to 95 atoms): 70 to 154 s each on 16 vCPUs (AMD EPYC, Intel Xeon).", "RPBE single point on a slab in our DFT code, with a search for lower electronic states, 2 runs (84 to 95 atoms): 80 to 127 s each on 16 vCPUs (AMD EPYC, Intel Xeon).", "searches for saddles and their ends with a learned potential, and not DFT (95 atoms): 40 s on one shared H100.", "rev-vdW-DF2 force constants of an adsorbate by finite differences in our DFT code, 2 runs (95 atoms): 883 to 968 s each on 16 vCPUs (AMD EPYC)."]}